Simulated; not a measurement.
{"formula": "NaLiHgBr4", "space_group": "Imma", "property": "spin–orbit splittings at the band edges", "method": {"name": "r²SCAN with spin–orbit coupling", "program": "dft", "known_error": "In our tests on 11 semiconductors with no atom heavier than tellurium, r²SCAN's split-off energies were typically 5% under the measured ones (in Carrier and Wei, arXiv:cond-mat/0403409), while its gaps are usually too narrow, and its spin splittings have had only one test against measurement (Sakano et al., arXiv:1205.3005)."}, "notes": ["The bands, and so the gap, were made self-consistent with spin–orbit coupling, with no atom moved.", "The crystal has an inversion, which with time reversal keeps every level twofold, so no band's spins are split.", "The remaining notes are on the crystal's structure and ground state.", "The gap of a halide in r²SCAN+rVV10 is typically 25 to 35% too narrow, by our tests.", "With spin–orbit coupling a gap in r²SCAN+rVV10 is usually too narrow, so it needn't be nearer the real one than the gap without."], "caution": "Some of these results are doubtful; see the notes after them.", "structure": {"cell": {"a": 8.127, "b": 8.217, "c": 11.587}, "sites": [["Na", "4c", 0.25, 0.25, 0.25], ["Li", "4a", 0, 0, 0], ["Hg", "4e", 0, 0.25, 0.6264], ["Br", "8h", 0, 0.0056, 0.234], ["Br", "8i", 0.2301, 0.25, 1.0011]], "relaxed_in": "r²SCAN+rVV10", "starting_structure": "a calculated one from the Alexandria database"}, "values": {"r²SCAN_gap_without_the_coupling_eV": 2.21, "r²SCAN_gap_with_the_coupling_eV": 2.09, "valence_top_at": "Γ", "conduction_bottom_at": "Γ", "valence_spin_splitting_meV": 0, "valence_spin_splitting_coefficient_α_eV_Å": 0, "conduction_spin_splitting_meV": 0, "conduction_spin_splitting_coefficient_α_eV_Å": 0}, "ground_state": {"method": "r²SCAN+rVV10", "program": "dft", "energy_above_hull_meV_per_atom": 34, "magnetic_order": "none"}, "notes_on_the_results": {"notes": ["Without the coupling, the valence edge at Γ has three levels within 60 meV. With it, the second pair of levels there lies 33 meV lower than the first, and the third 347 meV lower. The closest fit to one threefold level has a split-off energy of 328 meV. That doesn't count as a value, since without the coupling another level lies only 271 meV beyond them, and may be among those pairs.", "Without the coupling, the conduction edge isn't a threefold level that lies clear of the other bands, so it gets no split-off energy."]}, "run_times": {"this_property": ["r²SCAN single point, 2 runs (14 atoms): 10 s (3×3×3 k-mesh) and 19 s (5×5×5 k-mesh) on 4 vCPUs (Intel Xeon).", "r²SCAN single point with band energies (14 atoms, 3×3×3 k-mesh, bands at 55 k-points): 9 s on 16 vCPUs (Intel Xeon).", "r²SCAN single point with band energies (14 atoms, 3×3×3 k-mesh, bands at 4 k-points): 10 s on 4 vCPUs (Intel Xeon).", "r²SCAN+SOC single point with band energies (14 atoms, 3×3×3 k-mesh, with a search for the band edges over many further k-points): 11 s on 16 vCPUs (Intel Xeon).", "Together these used 7.9 vCPU-minutes."]}}